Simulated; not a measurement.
{"formula": "NaBH4", "space_group": "P4_2/nmc", "property": "spin–orbit splittings at the band edges", "method": {"name": "r²SCAN with spin–orbit coupling", "program": "dft", "known_error": "In our tests on 11 semiconductors with no atom heavier than tellurium, r²SCAN's split-off energies were typically 5% under the measured ones (in Carrier and Wei, arXiv:cond-mat/0403409), while its gaps are usually too narrow, and its spin splittings have had only one test against measurement (Sakano et al., arXiv:1205.3005)."}, "notes": ["The bands, and so the gap, were made self-consistent with spin–orbit coupling, with no atom moved.", "The crystal has an inversion, which with time reversal keeps every level twofold, so no band's spins are split.", "Coordinates of k are in the reciprocal axes of the conventional cell.", "The remaining notes are on the crystal's structure and ground state.", "The gap in r²SCAN is typically 20 to 30% too narrow, by our tests."], "values": {"r²SCAN_gap_without_the_coupling_eV": 6.84, "r²SCAN_gap_with_the_coupling_eV": 6.84, "valence_top_at": "Γ", "conduction_bottom_at": "near k = (0, 0, 0.23)", "valence_spin_splitting_meV": 0, "valence_spin_splitting_coefficient_α_eV_Å": 0, "conduction_spin_splitting_meV": 0, "conduction_spin_splitting_coefficient_α_eV_Å": 0}, "structure": {"origin_choice": 2, "cell": {"a": 4.294, "c": 5.802}, "sites": [["Na", "2a", 0.75, 0.25, 0.75], ["B", "2b", 0.75, 0.25, 0.25], ["H", "8g", 0.25, 0.5175, 0.6295]], "relaxed_in": "r²SCAN", "starting_structure": "a calculated one from the Materials Project"}, "ground_state": {"method": "r²SCAN", "program": "dft", "energy_above_hull_meV_per_atom": 0, "magnetic_order": "none"}, "notes_on_the_results": {"notes": ["Without the coupling, neither edge is a threefold level that lies clear of the other bands, so no split-off energy is given."]}, "run_times": {"this_property": ["r²SCAN+SOC single point with band energies (12 atoms, 96 k-points, with a search for the band edges over many further k-points): 5 s on 16 vCPUs (AMD EPYC)."]}}